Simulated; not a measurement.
{"formula": "SrRu(BO3)2", "space_group": "R-3", "property": "orbital make-up of the electronic states", "method": {"name": "r²SCAN, with Löwdin's projections of the states", "program": "our DFT code", "known_error": "In our tests on 61 crystals, our DFT code and VASP agreed within 0.05 eV on a centre and 1 point on a share nine times in ten, but another choice of orbitals often changes a share by 10 to 60% of itself, and typically moves a centre by 0.1 eV, or by 0.3 for an early metal's d and 0.7 for a metal's p."}, "notes": ["Our DFT code projects the states on free atoms' orbitals, made orthogonal by Löwdin's method, and our own script averages over energy, so counts and shares are approximate.", "A shell's centre is the mean energy of the middle 80% of its filled states, over all its element's atoms, and its marks are the means around their 10% and 90% points. Its count includes its share of the bonds, so a formally empty shell has one too.", "What a shell has below the lowest energy that is counted, as in the 2s bands of N, O and F, is left out, so its count can be short.", "Energies are from the valence-band top, and states are counted down to −12 eV. A shell may have gaps between its marks, so its centre is a mean and needn't be a level. Weight in a distant band can pull a mark far out, and the centre too.", "The shares of the highest filled and the lowest empty state are means over any states that are degenerate with them. Those within 0.3 eV can differ, since a flatter band nearby can outweigh that state.", "The rest of the states lies in shells that aren't named, such as most elements' outer s, or in no orbital, as between the atoms. Most metals' empty p shells aren't projected on, so their neighbours' counts and shares take in part of that weight.", "The empty d shell of Sr is projected on for the shares, and not for the counts.", "The d shell of Sr is wide enough to take in part of the neighbours' states, so its weight in the filled states can be too high.", "The remaining notes are on the crystal's structure and ground state.", "r²SCAN can choose the wrong magnetic order, or give one to a crystal that really has none."], "caution": "The crystal's structure or ground state is in some doubt; see the notes after the results.", "values": {"filled_shells": {"Ru 4d": {"electrons_per_atom": 5.9, "centre_eV": -3.76, "lower_mark_eV": -7.9, "upper_mark_eV": -0.4}, "B 2p": {"electrons_per_atom": 1.0, "centre_eV": -6.24, "lower_mark_eV": -7.7, "upper_mark_eV": -3.5}, "O 2p": {"electrons_per_atom": 5.0, "centre_eV": -4.66, "lower_mark_eV": -7.8, "upper_mark_eV": -2.3}}, "shares_within_0.3_eV_of_the_valence_band_top_percent": {"Ru 4d": 68, "O 2p": 26, "B 2p": 2, "Sr 4d": 1, "the rest": 3}, "shares_within_0.3_eV_of_the_conduction_band_bottom_percent": {"Ru 4d": 73, "O 2p": 21, "B 2p": 2, "Sr 4d": 1, "the rest": 2}, "shares_of_the_highest_filled_state_percent": {"Ru 4d": 64, "O 2p": 31, "Sr 4d": 1, "B 2p": 1, "the rest": 3}, "shares_of_the_lowest_empty_state_percent": {"Ru 4d": 76, "O 2p": 18, "B 2p": 2, "Sr 4d": 1, "the rest": 4}}, "structure": {"cell": {"a": 4.891, "c": 16.62}, "sites": [["Sr", "3a", 0, 0, 0], ["Ru", "3b", 0, 0, 0.5], ["B", "6c", 0, 0, 0.2324], ["O", "18f", 0.0315, 0.4133, 0.9033]], "relaxed_in": "r²SCAN", "starting_structure": "a calculated one from the Open Quantum Materials Database"}, "ground_state": {"method": "r²SCAN", "program": "our DFT code", "energy_above_hull_meV_per_atom": 71, "magnetic_order": "antiferromagnetic"}, "notes_on_the_results": {"notes": ["The remaining notes are on the crystal's structure and ground state.", "In its magnetic order, a distortion strains the crystal by up to 2.2% and shifts atoms by up to 0.04 Å, which is averaged out in the structure that is given.", "Without a U, the gap in r²SCAN of a compound with moments on an open d shell can be several times too narrow.", "The ground state leaves out spin–orbit coupling, which is strong on Ru, and can change or remove the moments, and with them the order and any gap."]}, "run_times": {"this_property": ["Our DFT code, r²SCAN single point with density of states, 2 runs (20 atoms, 168 k-points, 840-point k-mesh for the density of states, spin-polarised): 73 to 80 s each on 16 vCPUs (AMD EPYC).", "Of these, the runs added for the analysis of the shells (methods run: r²SCAN) used 21 vCPU-minutes.", "Of these, the runs added for the analysis of the band edges (methods run: r²SCAN) used 19 vCPU-minutes.", "A calculation may also rest on runs that weren't added for it."]}}